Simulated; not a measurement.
{"formula": "LiCaBi", "space_group": "P-62m", "property": "relaxed structure and formation energy", "method": {"name": "r²SCAN+rVV10", "program": "dft"}, "notes": ["A learned potential took the relaxation's first steps, and DFT finished it. No distortion of lower symmetry was looked for, except any that an order of spins or orbitals brings, so the crystal may be unstable against one.", "The values with spin–orbit coupling rest on a further run, with no atom moved. All the others leave it out. In our tests on four compounds of Pb, formation energies lay 0.12 eV per atom below measured enthalpies on average without the coupling, and 0.03 below with it.", "The hull is built from a list of measured and predicted phases of these elements, in the same method. Most of those were relaxed by a learned potential and then loosely by DFT, which in a few left the potential's cell as it was.", "Without spin–orbit coupling, which lowers free atoms of Tl, Pb, Bi and Po, the cohesive energy is too high.", "A label such as Bi1 counts that element's sites, in the structure's order.", "The formation energy is relative to bcc Li, fcc Ca and rhombohedral Bi.", "Its two gaps alone don't show whether spin–orbit coupling has inverted the bands.", "Without spin–orbit coupling, the gap in r²SCAN+rVV10 of a compound of Pb, Bi or Po can be far wider than the real one, as it is in PbTe and Bi₂Te₃.", "With spin–orbit coupling a gap in r²SCAN+rVV10 is usually too narrow, unless the bands are inverted, so it needn't be nearer the real one than the gap without."], "structure": {"cell": {"a": 7.661, "c": 4.626}, "sites": [["Li", "3f", 0.2365, 0, 0], ["Ca", "3g", 0.5748, 0, 0.5], ["Bi", "1b", 0, 0, 0.5], ["Bi", "2c", "1/3", "2/3", 0]], "relaxed_in": "r²SCAN+rVV10", "before_relaxation": {"source": "a calculated one from the Open Quantum Materials Database", "space_group": "P-62m", "cell": {"a": 7.675, "c": 4.653}, "sites": [["Li", "3f", 0.235, 0, 0], ["Ca", "3g", 0.5721, 0, 0.5], ["Bi", "1b", 0, 0, 0.5], ["Bi", "2c", "1/3", "2/3", 0]]}}, "values": {"formation_energy_eV_per_atom": -0.962, "energy_above_hull_meV_per_atom": 6, "cohesive_energy_eV_per_atom": 3.09, "band_gap_eV": 1.08, "gap_is_direct": true, "least_direct_gap_eV": 1.08, "density_g_per_cm3": 5.42, "volume_Å3_per_atom": 26.12, "magnetic_order": "none", "formation_energy_with_spin_orbit_eV_per_atom": -0.939, "band_gap_with_spin_orbit_eV": 0.56, "least_direct_gap_with_spin_orbit_eV": 0.56, "dimensions_of_bonding": 3, "is_polar": false, "nearest_neighbours_Å": {"Li–Bi": 2.94, "Ca–Bi": 3.25}, "neighbours": {"Li": "4 Bi (2 at 2.94 and 2 at 2.99 Å), 2 Li at 3.14 Å and 6 Ca (2 at 3.47 and 4 at 3.65 Å)", "Ca": "5 Bi (4 at 3.25 and 1 at 3.26 Å), 6 Li (2 at 3.47 and 4 at 3.65 Å) and 4 Ca at 3.96 Å", "Bi1": "6 Li at 2.94 Å and 3 Ca at 3.26 Å", "Bi2": "3 Li at 2.99 Å and 6 Ca at 3.25 Å"}, "lowest_mixture_of_other_formulas": [{"formula": "Li4CaBi2", "space_group": "R-3m", "share_of_atoms": 0.583, "formation_energy_eV_per_atom": -0.759, "structure_is_from": "Alexandria"}, {"formula": "Ca3Bi2", "space_group": "Pnma", "share_of_atoms": 0.417, "formation_energy_eV_per_atom": -1.056, "structure_is_from": "our own calculations"}], "energy_above_that_mixture_meV_per_atom": -80}, "notes_on_the_results": {"notes": ["The crystal lies 6 meV per atom above another structure of this formula, one from the Materials Project in space group Pnma. That structure has a formation energy of −0.968 eV per atom and 25.7 Å³ per atom, and is listed with 12 atoms in its primitive cell. On its own mesh of k-points, that structure's gap is 0.9 eV in r²SCAN+rVV10 (a full calculation, which looks between those k-points, may find it up to 1 eV narrower, or closed). The Materials Project or the COD lists a sample in that space group.", "No moments survive from a start with parallel spins.", "The band gap is direct, at Γ."], "on_the_method": {"known_error": "On compounds with a large volume per atom in our tests, it missed measured formation enthalpies by 0.06 eV per atom and volumes by 1.7% on average. Its competing phases and elements may have used any of our builds. Put on one zero, their energies agreed within 0.13 meV per atom in nine of ten, but about one magnetic run in fifty ended in another state."}}, "run_times": {"relaxation_and_ground_state": ["The learned potential PET-MAD, first guess at the structure, which DFT may not use (9 atoms): 15 s on 4 vCPUs (AMD EPYC).", "r²SCAN+rVV10 single point, 3 runs (9 atoms): from 7 s (45 k-points) to 19 s (200 k-points) on 4 vCPUs (Intel Xeon), summing to 45 s.", "r²SCAN+rVV10 relaxation (9 atoms, 45 k-points, 6 steps): 23 s on 4 vCPUs (Intel Xeon).", "r²SCAN+rVV10 single point with band energies, 2 runs (9 atoms, 45 k-points): 11 s (bands at 3 k-points) and 19 s (bands at 47 k-points) on 4 vCPUs (Intel Xeon).", "r²SCAN+rVV10+SOC single point with band energies, 2 runs (9 atoms, 45 k-points): 11 s (bands at 8 k-points) and 11 s (with a search for the band edges over many further k-points) on 16 vCPUs (Intel Xeon).", "Together these used 13 vCPU-minutes."]}}